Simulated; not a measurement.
{"property": "XPS core-level shifts at a defect", "host": "β-Si₃N₄", "formula": "Si3N4", "space_group": "P6_3/m", "defect": "C on a site of Si next to Hf on a site of Si", "symbol": "C_Si–Hf_Si(0)", "charge": 0, "series": ["Core-level shifts of C in β-Si₃N₄", "Core-level shifts of Hf in β-Si₃N₄", "Core-level shifts of the host's atoms around a guest on a site of Si next to Hf on a site of Si in β-Si₃N₄"], "method": "Every value is calculated by DFT, and not measured, in the plane-wave PAW program VASP 6.6.1. The cell has 168 sites, on a lattice from r²SCAN in our DFT code, with one mean-value k-point, a cutoff of 410 eV and the PAW files C, Hf_sv_GW, N and Si_GW. The start is the lowest state of this charge in an earlier search of many sites, shapes and spins, in r²SCAN and HSE06. Its relaxation is in the meta-GGA r²SCAN, as a closed shell. That state's bonds, charges and core levels are used to choose at most three atoms, within 5.5 Å of the defect. On that structure, r²SCAN, the screened hybrid HSE06 and the GGA PBEsol give each one's binding energy as the difference of two total energies (ΔSCF), without and with a whole core hole. Its electron leaves the cell, the valence electrons relax, and the atoms and the other core electrons are held. The hole has no spin, and there is no spin–orbit coupling. Such an energy holds a constant of the PAW file, so only its shift is given, from a reference in the same supercell. Our own code aligns each cell with the perfect one by its far atoms' core levels, and takes out the potential of a charged defect's images, as Kumagai and Oba's point charges (Phys. Rev. B 89, 195205) in the crystal's calculated static permittivity. Bader charges are from critic2, with the smooth valence density summed in the whole density's basins, so they can differ from all-electron ones. The warm-ups start from neutral atoms' density, which in a charged cell draws a harmless warning from VASP's mixer (BRMIX).", "definitions": "A positive shift is to a higher binding energy. It's that between two peaks of one sample, with one Fermi level, in the limit of few defects. A defect that moves the Fermi level also moves all the peaks together, which isn't counted. A charged defect's own potential is counted, with no screening by free carriers or by a nearby defect of the other sign. The initial-state part is from the Kohn–Sham core level in the ground state, and the screening part is the rest, which is negative where the electrons screen the hole better than at the reference. The final state is the one that an SCF with a closed shell reached, and there are no satellites, widths or intensities. Few atoms lie beside a dilute defect, so a shift doesn't show that its peak could be seen. A small v is a vacancy.", "lab_check": "This method missed its lab check, whose mark was a mean miss of 25%. On 36 shifts of a host's atom with one or two known bonds changed, r²SCAN's mean miss was 0.63 eV, or 56% of the measured shifts' mean size (59% in HSE06 and 52% in PBEsol). Of the 34 that were measured at 0.3 eV or more, it gave 33 the right sign and 1 almost no shift, but it gave the smaller shift of Si–H in silicon the wrong sign. All are lines of O, C, Si, Ge or As, so no metal's line was checked, and none was measured at a lone defect in a bulk crystal. They are of the same bond at a surface, at an interface or in a film, where its strain, screening and charge differ. Our shift was too large in 13 of the 14 where our defect was charged (mostly O–H), and too small in 15 of the 22 where it was neutral. On 6 shifts between two forms of a guest, mostly in heavily doped or implanted samples, r²SCAN's mean miss was 2.55 eV (89%), with every sign right. Most of that miss is from two shifts in SiO₂ between forms of opposite charge, which it made about 2.5 times too large.", "known_error": "In our tests in r²SCAN, a cell about twice as large moved 35 shifts at 16 charged defects by a mean 0.02 eV (1.5% of their mean size) and at most 0.08, and 12 shifts at 6 neutral ones by a mean 0.04 eV (6%) and at most 0.15, at a deep defect in silicon. A cutoff of 600 eV with harder PAW files for the light elements moved 20 shifts by a mean 0.01 eV (0.7%). Like atoms' core levels in the perfect cells differ by up to 0.04 eV, and mostly by under 0.01, so a shift of under 0.1 eV means little. Searching 61 defects again, with three times the random moves, found a lower state at 7 of their 183 stable charges (4%).", "notes": ["In our tests on a few gas molecules, this PAW file for Hf, with its frozen core, made Hf 4f shifts from the HfO₂ molecule's line about 0.3 eV (19%) larger than all-electron ΔSCF's in PySCF."], "lines": [{"line": "C 1s", "atom": "C1", "which": "the defect's own C", "neighbours_in_r²SCAN": "3 N at 1.35 to 1.40 Å", "Bader_charge_in_r²SCAN_e": 1.62, "against": "the line of C_Si(0) in the same crystal", "note": "With the hole the lowest empty level lies only 0.10 eV in r²SCAN and 0.06 eV in PBEsol above the highest filled one, at this k-point, and the far atoms feel only part of the charge that they do of a hole in the perfect crystal (74% in r²SCAN). So some charge may have fallen towards that hole, or another final state may lie close by, and this shift is less sure.", "shift_eV": {"r²SCAN": -0.58, "HSE06": -0.33, "PBEsol": -0.83}, "agreement_between_methods": "The three methods agree on the sign. They span 0.50 eV, or 86% of their mean size.", "parts_in_r²SCAN_eV": {"initial_state": -0.42, "screening": -0.16}, "alignment_and_images_included_in_r²SCAN_eV": 0.08, "reference_sites_in_r²SCAN": [{"neighbours": "4 N at 1.52 to 1.54 Å", "Bader_charge_e": 1.2}]}, {"line": "Hf 4f", "atom": "Hf2", "which": "the defect's own Hf", "neighbours_in_r²SCAN": "5 N at 2.00 to 2.37 Å", "Bader_charge_in_r²SCAN_e": 2.39, "against": "the line of Hf_Si(0) in the same crystal", "shift_eV": {"r²SCAN": 0.32, "HSE06": 0.34, "PBEsol": 0.29}, "agreement_between_methods": "The three methods agree on the sign. They span 0.05 eV, or 16% of their mean size.", "parts_in_r²SCAN_eV": {"initial_state": 0.39, "screening": -0.07}, "alignment_and_images_included_in_r²SCAN_eV": -0.07, "reference_sites_in_r²SCAN": [{"neighbours": "5 N at 1.98 to 2.85 Å", "Bader_charge_e": 2.3}]}, {"line": "N 1s", "atom": "N3", "which": "the N whose bonds the defect changes most, or one of several such, which is on or near a site of its own, 1.3 Å from the nearest part of the defect", "neighbours_in_r²SCAN": "1 C at 1.35 Å, 1 Si at 1.72 Å and 1 Hf at 2.04 Å", "Bader_charge_in_r²SCAN_e": -1.78, "against": "the line of N on the same kind of site in the perfect crystal", "shift_eV": {"r²SCAN": 0.25, "HSE06": 0.27, "PBEsol": 0.21}, "shift_from_the_mean_line_of_all_its_sites_eV": {"r²SCAN": -0.05, "HSE06": -0.03, "PBEsol": -0.08}, "agreement_between_methods": "The three methods agree on the sign. They span 0.06 eV, or 25% of their mean size.", "parts_in_r²SCAN_eV": {"initial_state": 0.34, "screening": -0.09}, "alignment_and_images_included_in_r²SCAN_eV": 0.01, "reference_sites_in_r²SCAN": [{"share": 0.75, "neighbours": "3 Si at 1.73 to 1.74 Å", "Bader_charge_e": -2.31, "shift_from_the_mean_eV": 0.1}, {"is_this_atom's": true, "share": 0.25, "neighbours": "3 Si at 1.73 Å", "Bader_charge_e": -2.31, "shift_from_the_mean_eV": -0.3}]}], "structure_in_r²SCAN": {"shape": "One C lies 0.65 Å from a 4-fold site of Si, with 3 N at 1.35 to 1.40 Å. One Hf lies 0.47 Å from a 4-fold site of Si, with 5 N at 2.00 to 2.37 Å. Those two atoms are 2.94 Å apart.", "largest_force_eV_per_Å": 0.02, "triplet_above_the_closed_shell_at_this_structure_and_k_point_eV": 3.04, "nearest_and_most_shifted_atoms": {"columns": "atom, x, y and z (Å from the defect's middle), Bader charge (e), and initial-state shift (eV; C 1s, Hf 4f, N 1s and Si 2p) from its own site in the perfect crystal, or for one of the defect's own atoms from its reference", "rows": ["C1 -0.177 1.459 0.003 +1.62 -0.42", "Hf2 0.178 -1.459 -0.003 +2.39 +0.39", "N3 0.763 0.494 0.005 -1.78 +0.34", "N4 -0.573 1.984 1.243 -1.83 +1.46", "N5 -0.573 1.983 -1.238 -1.83 +1.46", "N6 -0.412 -2.347 -1.691 -2.12 -0.77", "N7 -0.410 -2.344 1.689 -2.12 -0.77", "N8 2.099 -2.401 -0.004 -2.16 -0.45", "N9 -1.909 -0.342 0.002 -2.17 -0.92", "Si10 2.455 0.808 0.014 +3.09 +0.08", "N11 2.344 2.511 0.014 -2.32 -0.19", "Si12 -0.837 3.737 1.410 +3.08 +0.25", "Si13 -0.837 3.736 -1.413 +3.08 +0.26", "Si14 -0.613 0.970 -2.787 +3.06 +0.60", "Si15 -0.612 0.969 2.793 +3.06 +0.60", "Si16 0.518 -1.814 -2.989 +3.09 -0.22"]}, "references": {"C_Si(0)": "One C lies on a 4-fold site of Si, with 4 N at 1.52 to 1.54 Å.", "Hf_Si(0)": "One Hf lies on a 4-fold site of Si, with 5 N at 1.98 to 2.85 Å."}, "primitive_cell_Å": ["0.0000 0.0000 -2.9061", "3.8027 -6.5865 0.0000", "-7.6055 0.0000 0.0000"], "supercell_matrix": [[0, 2, 1], [0, 1, -1], [-4, -1, 0]], "nearest_image_Å": 13.2}, "run_times": ["r²SCAN relaxation in VASP, with core levels and a triplet's single point, 2 runs (168 atoms): 580 to 696 s each on 16 vCPUs (AMD EPYC).", "r²SCAN relaxation of the perfect cell in VASP, with core levels and Bader charges (168 atoms): 447 s on 16 vCPUs (AMD EPYC).", "r²SCAN relaxation in VASP, with core levels, a triplet's single point and Bader charges (168 atoms): 821 s on 16 vCPUs (AMD EPYC).", "r²SCAN single point in VASP, and its Bader charges in critic2, 4 runs (168 atoms): 205 to 265 s each on 16 vCPUs (AMD EPYC).", "r²SCAN single points without a core hole and with each, in VASP, from a semilocal warm-up, 4 runs (168 atoms): 496 to 1,480 s each on 16 vCPUs (AMD EPYC).", "HSE06 single point without a core hole, in VASP, from a semilocal warm-up, 4 runs (168 atoms): 684 to 1,294 s each on 16 vCPUs (AMD EPYC, Intel Xeon).", "HSE06 single point with a core hole, in VASP, from a semilocal warm-up, 7 runs (168 atoms): 758 to 1,326 s each on 16 vCPUs (AMD EPYC, Intel Xeon).", "PBEsol single points without a core hole and with each, in VASP, from a semilocal warm-up, 4 runs (168 atoms): 242 to 639 s each on 16 vCPUs (AMD EPYC, Intel Xeon).", "PBEsol single point without a core hole, in VASP, from a semilocal warm-up (168 atoms): 168 s on 16 vCPUs (AMD EPYC)."]}